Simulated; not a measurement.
{"formula": "Rb2GdYSe4", "space_group": "P-3m1", "property": "Bader charges", "method": {"name": "r²SCAN+rVV10, with Bader's analysis of the density", "program": "our DFT code", "known_error": "In our tests on over 100 crystals, our DFT code's and VASP's mean charges of an element differed by 0.01 e in the median, and by about 0.3 e at most, in perchlorates, where our DFT code's match a calculation with all the electrons."}, "notes": ["Sites are numbered by element in the order of the structure's list, and are given only where an element's atoms differ by 0.05 e or more.", "A Bader charge is not an oxidation state: in a salt it's usually smaller, and in an alloy it also counts how the atoms share the space.", "Our own script averages the atoms' charges, and gives any maximum of the density on a bond between two like atoms of a non-metal or metalloid to those atoms.", "The remaining notes are on the crystal's structure and ground state.", "The gap in r²SCAN+rVV10 is typically 20 to 30% too narrow, by our tests.", "r²SCAN+rVV10 can choose the wrong magnetic order, or give one to a crystal that really has none."], "structure": {"cell": {"a": 4.215, "c": 15.823}, "sites": [["Rb", "2d", "1/3", "2/3", 0.2509], ["Gd", "1a", 0, 0, 0], ["Y", "1b", 0, 0, 0.5], ["Se", "2d", "1/3", "2/3", 0.5983], ["Se", "2d", "1/3", "2/3", 0.8999]], "relaxed_in": "r²SCAN+rVV10", "starting_structure": "a calculated one from the Open Quantum Materials Database"}, "values": {"mean_charges_e": {"Rb": 0.79, "Gd": 1.87, "Y": 1.98, "Se": -1.36}, "charges_of_unlike_sites_e": {"Se1": -1.39, "Se2": -1.33}, "mean_basin_volumes_Å3": {"Rb": 28.2, "Gd": 17.6, "Y": 15.4, "Se": 38.3}}, "ground_state": {"method": "r²SCAN+rVV10", "program": "our DFT code", "energy_above_hull_meV_per_atom": 2, "magnetic_order": "antiferromagnetic"}, "run_times": {"this_property": ["Our DFT code, r²SCAN+rVV10 single point with Bader charges (16 atoms, 144 k-points, spin-polarised): 30 s on 16 vCPUs (AMD EPYC)."]}}